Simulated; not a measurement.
{"formula": "La3NiSn3Ge2", "space_group": "P-62m", "property": "electric field gradients and quadrupole couplings", "method": {"name": "r²SCAN", "program": "our DFT code", "known_error": "In our tests on 74 crystals, 83 quadrupole couplings of various elements lay typically 10% from the measured ones, and within 25% four times in five, though small ones can be far off."}, "notes": ["The gradients are for atoms at rest. Vzz is the tensor's principal value of largest size. A coupling is the size of eQVzz/h, for the isotope's tabulated quadrupole moment Q (Stone, IAEA, INDC(NDS)-0833, 2021).", "Spin–orbit coupling is left out, which can move the gradients at and beside Sn. In our tests it moved some heavy elements' by next to nothing, and Bi's in Bi₂Se₃ by over half.", "The gradient at Ni is less sure than the known error says. In our repeats of gradients over 0.3 × 10²¹ V/m² that passed our other checks, our DFT code's and VASP's sizes differed by over a quarter at 17 of 48 sites of Ni and 12 of 44 of Ir, against 4% of all others."], "caution": "Some of these results are doubtful; see the notes after them.", "values": {"sites": {"La": {"Vzz_1e21_V_per_m2": 4.98, "asymmetry": 0.21, "Vzz_axis": "at right angles to c (towards a neighbouring Ni)", "isotope": "139La", "quadrupole_coupling_size_MHz": 24.8, "highest_NQR_line_MHz": 5.3}, "Ni": {"Vzz_1e21_V_per_m2": 0.79, "asymmetry": 0.0, "isotope": "61Ni", "quadrupole_coupling_size_MHz": 3.09, "highest_NQR_line_MHz": 1.55}, "Sn": {"Vzz_1e21_V_per_m2": -12.4, "asymmetry": 0.79}, "Ge": {"Vzz_1e21_V_per_m2": -15.5, "asymmetry": 0.0, "isotope": "73Ge", "quadrupole_coupling_size_MHz": 73.7, "highest_NQR_line_MHz": 12.3}}}, "structure": {"cell": {"a": 7.681, "c": 4.373}, "sites": [["La", "3f", 0.395, 0, 0], ["Ni", "1a", 0, 0, 0], ["Sn", "3g", 0.7663, 0, 0.5], ["Ge", "2d", "1/3", "2/3", 0.5]], "relaxed_in": "r²SCAN", "starting_structure": "a calculated one from the Alexandria database"}, "ground_state": {"method": "r²SCAN", "program": "our DFT code", "energy_above_hull_meV_per_atom": 122, "magnetic_order": "none"}, "notes_on_the_results": {"notes": ["At Ni, Sn and Ge, a coarser mesh of k-points may change the gradient by up to a quarter, or by 0.04 × 10²¹ V/m² where it is small."]}, "run_times": {"this_property": ["Our DFT code, r²SCAN single point with electric field gradients (9 atoms, 2,299 k-points): 19 s on 16 vCPUs (AMD EPYC).", "Our DFT code, r²SCAN single point with electric field gradients (9 atoms, 1,215 k-points): 92 s on 4 vCPUs (Intel Xeon).", "Together these used 11 vCPU-minutes."]}}